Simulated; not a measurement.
{"formula": "C12H11ClO4S", "space_group": "P-1", "property": "spin–orbit splittings at the band edges", "method": {"name": "r²SCAN with spin–orbit coupling", "program": "dft", "known_error": "In our tests on 11 semiconductors with no atom heavier than tellurium, r²SCAN's split-off energies were typically 5% under the measured ones (in Carrier and Wei, arXiv:cond-mat/0403409), while its gaps are usually too narrow, and its spin splittings have had only one test against measurement (Sakano et al., arXiv:1205.3005)."}, "notes": ["The bands, and so the gap, were made self-consistent with spin–orbit coupling, with no atom moved.", "The crystal has an inversion, which with time reversal keeps every level twofold, so no band's spins are split.", "Coordinates of k are in the reciprocal axes of the conventional cell.", "The remaining notes are on the crystal's structure and ground state.", "In a crystal of molecules, the gap in r²SCAN+rVV10 was typically 35 to 45% narrower than by G₀W₀ in our tests."], "caution": "The crystal's structure or ground state is in some doubt; see the notes after the results.", "structure": {"cell": {"a": 7.778, "b": 8.409, "c": 10.131, "alpha": 79.4, "beta": 78.88, "gamma": 67.45}, "sites": [["C", "2i", -0.01, 0.279, 0.0567], ["C", "2i", 0.0034, 0.8768, 0.2634], ["C", "2i", 0.0143, 0.71, 0.4891], ["C", "2i", 0.0551, 0.2338, 0.6355], ["C", "2i", 0.1365, 0.9345, 0.2917], ["C", "2i", 0.1487, 0.7662, 0.5168], ["C", "2i", 0.2046, 0.8791, 0.4169], ["C", "2i", 0.2323, 0.0473, 0.2198], ["C", "2i", 0.3464, 0.0541, 0.3033], ["C", "2i", 0.4017, 0.3345, 0.2311], ["C", "2i", 0.4882, 0.5795, 0.1521], ["C", "2i", 0.4797, 0.1448, 0.286], ["H", "2i", 0.0328, 0.63, 0.8719], ["H", "2i", 0.0318, 0.6527, 0.0448], ["H", "2i", 0.0385, 0.3749, 0.4351], ["H", "2i", 0.0535, 0.0833, 0.8318], ["H", "2i", 0.1006, 0.7968, 0.9118], ["H", "2i", 0.2039, 0.725, 0.6129], ["H", "2i", 0.4267, 0.6571, 0.2361], ["H", "2i", 0.387, 0.6164, 0.081], ["H", "2i", 0.3968, 0.9171, 0.7856], ["H", "2i", 0.3821, 0.4033, 0.8976], ["H", "2i", 0.4711, 0.8671, 0.6175], ["O", "2i", 0.2517, 0.9896, 0.9737], ["O", "2i", 0.2409, 0.4186, 0.2123], ["O", "2i", 0.3307, 0.9538, 0.4242], ["O", "2i", 0.46, 0.602, 0.796], ["S", "2i", 0.2329, 0.1355, 0.0485], ["Cl", "2i", 0.226, 0.3049, 0.6655]], "relaxed_in": "r²SCAN+rVV10", "starting_structure": "a measured one from the Crystallography Open Database"}, "values": {"r²SCAN_gap_without_the_coupling_eV": 3.42, "r²SCAN_gap_with_the_coupling_eV": 3.42, "valence_top_at": "zone-boundary point k = (0.5, 0.5, 0)", "conduction_bottom_at": "zone-boundary point k = (0, 0.5, 0.5)", "valence_spin_splitting_meV": 0, "valence_spin_splitting_coefficient_α_eV_Å": 0, "conduction_spin_splitting_meV": 0, "conduction_spin_splitting_coefficient_α_eV_Å": 0}, "ground_state": {"method": "r²SCAN+rVV10", "program": "dft", "energy_above_hull_meV_per_atom": 266, "magnetic_order": "none"}, "notes_on_the_results": {"notes": ["Without the coupling, neither edge is a threefold level that lies clear of the other bands, so no split-off energy is given.", "The remaining notes are on the crystal's structure and ground state.", "The crystal's relaxation moved far from the starting structure.", "Its volume ends 9% smaller than in the measured structure from which it began. The calculation leaves out thermal and zero-point expansion."]}, "run_times": {"this_property": ["r²SCAN single point, 2 runs (58 atoms): 12 s (18 k-points) and 30 s (80 k-points) on 16 vCPUs (Intel Xeon).", "r²SCAN single point with band energies, 3 runs (58 atoms, 18 k-points): from 33 s (bands at 61 k-points) to 42 s (bands at 60 k-points) on 16 vCPUs (Intel Xeon), summing to 1.9 min.", "r²SCAN+SOC single point with band energies (58 atoms, 18 k-points, with a search for the band edges over many further k-points): 58 s on 16 vCPUs (Intel Xeon).", "Together these used 57 vCPU-minutes."]}}